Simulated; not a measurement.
{"formula": "RhIn3", "space_group": "P4_2/mnm", "property": "lattice thermal conductivity", "of": {"temperature_K": 300}, "method": {"name": "the phonons' Boltzmann equation with three-phonon, four-phonon and isotope scattering but none by electrons, and wave-like tunnelling between branches, on forces from r²SCAN", "program": "The DFT code, phono3py 4.13 and FourPhonon 1.3, with our own scripts for the force constants", "known_error": "In our test on six metals, against the lattice's part in published calculations that have the electrons' scattering, three came within 15% and three were about 2 to 4 times too high, and four carbides and nitrides that we checked for their high values were 4 to 9 times too high."}, "notes": ["The conductivity is a mean over directions, for the perfect lattice as it is at 0 K, whether or not that survives to this temperature.", "The force constants were fitted to the forces in 68 randomly displaced supercells, without the long-range forces of Born charges, which need a gap.", "In r²SCAN the crystal has no gap, or one of under 0.1 eV. Heat that electrons carry, which is most of a good metal's, is left out, and so is their scattering of phonons. In our test, InAs, InSb and black phosphorus, whose calculated gaps are under 0.1 eV, came within 13% of their measured conductivities. Cu, TiC and θ-TaN came within 15% of the lattice's part in published calculations that have that scattering, but W was 4 times as high. Al was about 2 to 3.5 times as high as published even without it. TiN, HfN, TaC and NbC, which were checked for their high values, were 4 to 9 times as high as published lattice parts.", "The strongest bonds set the cubic forces' share, which says little of a loosely held atom.", "The carriers' medians are weighted by the heat that each mode carries, and that of the free path needn't be the product of the other two. These medians follow whichever modes still carry the heat, so more scattering can raise them.", "Branches are counted from the lowest at each wavevector.", "The phonons' mesh has 567 wavevectors, and a listed mode's share of the heat is that of all its equivalent wavevectors together. The modes nearest Γ also stand for the longer waves that the mesh misses, so their shares, and those of the lowest frequencies, depend on the mesh. The four-phonon rates are sampled at random, so the lifetime and share of a mode that is scattered mostly that way can be far off.", "Tunnelling between branches is in the conductivity, and is left out of the shares of the heat and of the medians.", "The grains' walls are taken to scatter every phonon. The values by axis within one grain have the bulk crystal's tunnelling.", "An element's sites are numbered in the order in which the structure lists them.", "The heat capacity and the diffusivity too are the vibrations' alone.", "The supercells' electrons are smeared by 0.2 eV, which weakens any anomaly that comes from the Fermi surface.", "Wavevectors q are in the reciprocal axes of the conventional cell."], "caution": "Some of these results are doubtful; see the notes after them.", "values": {"conductivity_W_per_m_K": 1.1, "conductivity_by_axis_W_per_m_K": {"a": 1.2, "b": 1.2, "c": 0.85}, "isotopically_pure_conductivity_W_per_m_K": 1.1, "conductivity_in_100_nm_grains_W_per_m_K": 0.92, "conductivity_by_axis_within_one_100_nm_grain_W_per_m_K": {"a": 1.0, "b": 1.0, "c": 0.72}, "frequency_below_which_heat_is_carried_in_100_nm_grains_cm-1": {"50%": 49, "90%": 162}, "percent_of_heat_by_the_lowest_three_branches_in_100_nm_grains": 25, "lattice_thermal_diffusivity_mm2_per_s": 0.59, "isochoric_heat_capacity_MJ_per_m3_K": 1.81, "heat_carriers": {"median_free_path_nm": 3.0, "median_speed_km_per_s": 1.4, "median_lifetime_ps": 3.3, "percent_of_heat_capacity_that_carries_half_the_heat": 2.8}, "frequency_below_which_heat_is_carried_cm-1": {"50%": 40, "90%": 155}, "percent_of_heat_by_frequency_cm-1": {"0 to 20": 22, "20 to 40": 28, "40 to 60": 11, "60 to 80": 6, "80 to 100": 6, "100 to 120": 6, "120 to 140": 6, "140 to 160": 6, "160 to 180": 3, "180 to 200": 3, "over 200": 4}, "percent_of_heat_by_branch": {"1": 18, "2": 13, "3": 6, "4": 3, "5": 4, "6": 4, "7 to 48": 53}, "modes_that_carry_the_most_heat": [{"branch": 1, "at": "q = (1/9, 0, 0)", "equivalent_wavevectors": 4, "frequency_cm-1": 13, "speed_km_per_s": 2.3, "lifetime_ps": 92, "percent_of_heat": 8.1}, {"branch": 2, "at": "q = (1/9, 0, 0)", "equivalent_wavevectors": 4, "frequency_cm-1": 13, "speed_km_per_s": 2.3, "lifetime_ps": 36, "percent_of_heat": 3.2}, {"branch": 1, "at": "q = (1/9, 1/9, 0)", "equivalent_wavevectors": 4, "frequency_cm-1": 17, "speed_km_per_s": 2.2, "lifetime_ps": 42, "percent_of_heat": 3.0}, {"branch": 1, "at": "q = (1/9, 0, 1/7)", "equivalent_wavevectors": 8, "frequency_cm-1": 16, "speed_km_per_s": 1.6, "lifetime_ps": 31, "percent_of_heat": 2.7}, {"branch": 2, "at": "q = (1/9, 0, 1/7)", "equivalent_wavevectors": 8, "frequency_cm-1": 20, "speed_km_per_s": 2.1, "lifetime_ps": 18, "percent_of_heat": 2.7}, {"branch": 3, "at": "q = (0, 0, 1/7)", "equivalent_wavevectors": 2, "frequency_cm-1": 23, "speed_km_per_s": 3.1, "lifetime_ps": 24, "percent_of_heat": 2.6}, {"branch": 7, "at": "q = (1/9, 0, 1/7)", "equivalent_wavevectors": 8, "frequency_cm-1": 34, "speed_km_per_s": 3.2, "lifetime_ps": 6.4, "percent_of_heat": 2.2}, {"branch": 2, "at": "q = (1/9, 1/9, 1/7)", "equivalent_wavevectors": 8, "frequency_cm-1": 23, "speed_km_per_s": 2.0, "lifetime_ps": 15, "percent_of_heat": 1.7}], "heat_capacity_weighted_anharmonic_linewidth_percent_of_frequency": 4.4, "cubic_forces_at_classical_thermal_displacements_percent_of_harmonic": 19, "four_phonon_percent_of_heat_carrying_phonons_scattering": 18, "tunnelling_percent_of_conductivity": 23}, "structure": {"cell": {"a": 7.027, "c": 7.189}, "sites": [["Rh", "4f", 0.1561, 0.1561, 0], ["In", "4c", 0, 0.5, 0], ["In", "8j", 0.3485, 0.3485, 0.2579]], "relaxed_in": "r²SCAN", "starting_structure": "a calculated one from the Materials Project"}, "ground_state": {"method": "r²SCAN", "program": "dft", "energy_above_hull_meV_per_atom": 0, "magnetic_order": "none"}, "notes_on_the_results": {"notes": ["The conductivity would be 36% higher without four-phonon scattering, and 1% lower in the relaxation-time approximation.", "Our own correction for the longest sound waves, which phono3py's mesh samples poorly, gives 10% of the conductivity.", "Tunnelling isn't calculated again for the mean values without four-phonon scattering, with one isotope of each element and in grains, but is held at 0.25 W/(m K).", "By the fitted force constants, the lowest optical mode at Γ is 27 cm⁻¹, with 100% of its kinetic energy on In (52% on In2 and 48% on In1); and the lowest mode of the waves that double the cell, at R, is 24 cm⁻¹, with 96% of its kinetic energy on In (50% on In1 and 46% on In2). Under 40 cm⁻¹ the fit can be off by tens of cm⁻¹, and can hide a weak instability.", "At 300 K its phonons are strongly damped. Heat then also shifts their frequencies, which is left out, and can change the value by a third or more.", "A separate calculation of its harmonic spectrum, by frozen waves, found no imaginary mode at its own wavevectors.", "The remaining notes are on the crystal's structure and ground state.", "Learned potentials relaxed some other structures of this formula and put them higher, and DFT didn't calculate them, so one may still be lower."]}, "run_times": {"this_property": ["Drawing of randomly displaced supercells: 2 s on 4 vCPUs (AMD EPYC).", "r²SCAN single point, 72 runs: from 29 s (48 atoms, 18 k-points) to 4.7 min (80 atoms, 36 k-points) on 16 vCPUs, summing to 70 min.", "phono3py and FourPhonon, phonon Boltzmann transport with three-phonon scattering and randomly sampled four-phonon processes, after a fit of force constants to given forces (16 atoms, 567 three-phonon q-points): 6.4 min on 16 vCPUs (AMD EPYC).", "Together these used 20 vCPU-hours."]}}